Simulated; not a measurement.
{"property": "migration barrier of a dopant or an impurity", "host": "BN", "host_structure": "zinc-blende", "guest": "Ru", "defect": "interstitial Ru", "charge": 1, "unpaired_electrons": 1, "choice_of_charge": "A rough first look in r²SCAN tried the charges +4, +3, +2 and +1. This one was taken as the lowest of those over part of the gap. It needn't be the stable one at a given Fermi level.", "definition": "The highest point of the lowest path that was found on which the guest can travel without end in at least one direction, counted from the defect's lowest form (a form is a relaxed local minimum), at a fixed charge and spin. As for diffusion in equilibrium, the path needn't pass through that form, though a guest that starts there has to get out of it first. The guest may take a host atom's site while that atom stays beside it (within 3.3 Å for the lowest form, unless the path has a lower one, and about 4.7 Å on the way, or 0.3 Å more in the larger cell). It leaves out the energy to form the defect, and any trapping at others.", "method": "Plane-wave PAW DFT in our DFT code, on the host's r²SCAN lattice, with the supercell fixed and all atoms free. Forms were relaxed from many starts and joined by climbing-image elastic bands, in r²SCAN at 420 eV, in 128 sites with one mean-value k-point. The search then went on from its low forms and hops in 432 sites with the Γ point. In all it took 174 relaxations and 165 bands in r²SCAN. r²SCAN's barrier is from single points on the deciding structures, at 520 eV with one mean-value k-point. HSE06's adds to each of those the change from r²SCAN to HSE06 in the 128-site cell, where both relaxed the forms and the bands. HSE06 had no search of its own. The number of unpaired electrons was held, and a path on which it changes could be lower. A charged cell has a uniform background, and no correction, which would nearly cancel in a barrier. There is no zero-point, thermal, spin–orbit or added dispersion term.", "known_errors": "Against measured barriers of interstitials, r²SCAN missed 13 in covalent semiconductors, mostly silicon, by 0.11 eV on average (at worst 0.75 too low); 5 of H, Li and He in TiO₂, SnO₂ and In₂O₃ by 0.42 eV on average (at worst 1.15 too low); and 10 loosely measured ones, most in nitrides, by 0.43 eV on average (at worst 1.15 too low). HSE06 did about as well. None was of a halogen or in HfO₂, ZrO₂ or Al₂O₃, and a measured barrier can include trapping or be along a harder direction. The search can miss a lower form or path. A second one, with other random starts and twice the effort, moved 3 of 97 barriers by over 0.1 eV. VASP, on the same structures, came within 0.02 eV of 18 r²SCAN barriers of closed-shell defects in hosts with a gap, on average, and 0.11 at worst.", "migration_barrier_eV": {"r2SCAN": 2.3, "HSE06": 2.35}, "r2SCAN_barrier_is_for_travel": "in all three dimensions", "directions": {"about": "These are r²SCAN's as relaxed, and those by extent count from form A. Directions and planes are in the conventional cell, and stand for their equivalents, which together may span more dimensions than one path does. All but the lowest had a lighter search, and so are upper bounds.", "r2SCAN_barriers_by_extent_of_travel_eV": {"in all three dimensions": 2.3}}, "path": {"about": "Structures and energies here are r²SCAN's as relaxed, before the final single points, and energies count from form A. A letter stands for all of a form's copies by symmetry, and a hop may be taken either way. Up to five of the lowest forms are listed, with those on the path. Other atoms than those named may lie well off their sites.", "forms": {"A": {"r2SCAN_energy_eV": 0.0, "is": "Ru between the sites. Nearest to the guest are 4 B at 1.87 to 1.94 Å and 6 N at 2.00 to 2.18 Å."}, "B": {"r2SCAN_energy_eV": 0.02, "is": "Ru between the sites. Nearest to the guest are 4 B at 1.90 to 1.95 Å and 6 N at 1.97 to 2.18 Å."}, "C": {"r2SCAN_energy_eV": 0.37, "is": "Ru 0.4 Å from a site of B, with a displaced B atom 2.0 Å from it. Nearest to the guest are 4 N at 1.83 to 2.02 Å and 2 B at 2.01 to 2.16 Å."}, "D": {"r2SCAN_energy_eV": 0.4, "is": "Ru between the sites. Nearest to the guest are 4 B at 1.87 to 1.95 Å and 6 N at 1.96 to 2.17 Å."}, "E": {"r2SCAN_energy_eV": 0.48, "is": "Ru on a site of N, with a displaced N atom 1.8 Å from it. Nearest to the guest are 1 N at 1.81 Å and 4 B at 1.86 to 2.05 Å."}, "F": {"r2SCAN_energy_eV": 1.16, "is": "Ru 1.0 Å from a site of N. Nearest to the guest are 1 N at 1.69 Å, 3 B at 1.89 to 1.95 Å and 3 N at 2.02 to 2.03 Å."}, "G": {"r2SCAN_energy_eV": 1.88, "is": "Ru between the sites. Nearest to the guest are 4 N at 1.79 to 2.02 Å, 3 B at 1.87 to 2.01 Å and 1 B at 2.21 Å."}, "H": {"r2SCAN_energy_eV": 2.11, "is": "Ru 0.8 Å from a site of B, with a displaced B atom 1.7 Å from it. Nearest to the guest are 1 B at 1.69 Å, 2 N at 1.82 Å, 1 N at 2.06 Å and 2 B at 2.10 Å."}}, "hops": [{"hop": 1, "between": ["H", "A"], "largest_moves": "Ru by 0.9 Å", "r2SCAN_energies_along_it_eV": [2.11, 2.12, 0.8, 0.21, 0.0]}, {"hop": 2, "between": ["F", "H"], "largest_moves": "Ru by 1.0 Å", "r2SCAN_energies_along_it_eV": [1.16, 1.58, 2.18, 2.3, 2.11], "is_the_highest": true, "its_moments_or_occupations_change_on_the_way": true}, {"hop": 3, "between": ["G", "F"], "largest_moves": "B by 0.7 Å", "r2SCAN_energies_along_it_eV": [1.88, 1.95, 1.69, 1.36, 1.16]}, {"hop": 4, "between": ["G", "F"], "largest_moves": "B by 0.7 Å", "r2SCAN_energies_along_it_eV": [1.88, 1.95, 1.66, 1.39, 1.16]}, {"hop": 5, "between": ["B", "A"], "largest_moves": "B by 0.6 Å", "r2SCAN_energies_along_it_eV": [0.02, 0.1, 0.13, 0.03, 0.0]}, {"hop": 6, "between": ["B", "B"], "largest_moves": "B by 0.6 Å", "r2SCAN_energies_along_it_eV": [0.02, 0.03, 0.12, 0.11, 0.02]}], "a_sequence_of_hops_that_repeats": [1, 2, 3, 4, 2, 1, 5, 6, 5], "at_the_highest_saddle": "Nearest to the guest are 1 B at 1.71 Å, 2 N at 1.79 to 1.84 Å and 2 B at 2.01 to 2.11 Å."}, "r2SCAN_as_relaxed_by_sites_in_the_supercell_eV": {"128": 2.31, "432": 2.3, "128, for the larger cell's form and saddle": 2.31}, "structures": {"about": "The cells are the host's r²SCAN ones. The atoms are those within 4.5 Å of the guest, in Å from it, as r²SCAN relaxed them. The saddle needn't lie beside the lowest form.", "space_group": "F-43m (216)", "conventional_cell_ang": [[3.61, 0.0, 0.0], [0.0, 3.61, 0.0], [0.0, 0.0, 3.61]], "supercell_ang": [[0.0, 10.829, 10.829], [10.829, 0.0, 10.829], [10.829, 10.829, 0.0]], "lowest_form": ["Ru 0.00 0.00 0.00", "B -1.27 0.97 0.97", "B -0.72 -1.27 -1.27", "B 1.34 1.19 -0.74", "B 1.34 -0.74 1.19", "N 0.01 -0.19 -1.99", "N 0.01 -1.99 -0.19", "N 0.28 -0.06 2.00", "N 0.28 2.00 -0.06", "N -2.04 0.12 0.12", "N 2.18 0.10 0.10", "B -0.81 -2.74 0.86", "B -0.81 0.86 -2.74", "B -0.75 -0.92 2.75", "B -0.75 2.75 -0.92", "B -2.70 -0.92 0.94", "B -2.70 0.94 -0.92", "N -1.67 -1.79 1.79", "N -1.67 1.79 -1.79", "B 1.06 -0.94 -2.76", "B 1.06 -2.76 -0.94", "B 1.08 0.96 2.78", "B 1.08 2.78 0.96", "B 2.91 -0.89 -0.89", "N -1.76 1.89 1.89", "N 1.95 -1.79 -1.79", "N -1.81 -1.89 -1.89", "N 1.98 1.85 1.85", "N 2.01 -1.84 1.84", "N 2.01 1.84 -1.84", "B 2.98 0.98 0.98", "B -2.64 -0.91 -2.75", "B -2.64 -2.75 -0.91", "B -2.65 0.90 2.77", "B -2.65 2.77 0.90", "B -0.76 2.74 2.74", "N -3.52 -1.82 0.01", "N -3.52 0.01 -1.82", "B 1.03 -2.72 2.73", "B 1.03 2.73 -2.72", "N -1.68 0.01 3.62", "N -1.68 3.62 0.01", "N -3.55 0.00 1.87", "N -3.55 1.87 0.00", "B -0.78 -2.79 -2.79", "N 0.13 -3.59 1.79", "N 0.13 1.79 -3.59", "N -1.72 -0.01 -3.64", "N -1.72 -3.64 -0.01", "B 2.87 -2.72 0.90", "B 2.87 0.90 -2.72", "N 0.14 -1.82 3.64", "N 0.14 3.64 -1.82", "N 0.14 1.83 3.64", "N 0.14 3.64 1.83", "N 0.13 -1.85 -3.65", "N 0.13 -3.65 -1.85", "N 1.95 -3.61 0.00", "N 1.95 0.00 -3.61", "B 2.91 -0.88 2.77", "B 2.91 2.77 -0.88", "N 1.98 0.02 3.66", "N 1.98 3.66 0.02", "N 3.77 -1.80 0.01", "N 3.77 0.01 -1.80", "N 3.81 1.86 0.03", "N 3.81 0.03 1.86"], "highest_saddle": ["Ru 0.00 0.00 0.00", "B 1.65 0.29 -0.36", "N -0.13 1.57 0.86", "N -0.19 -1.05 -1.50", "B -1.04 0.08 1.71", "B -0.99 -1.83 -0.37", "N 1.93 -0.75 0.65", "N -1.93 -0.80 0.66", "N -1.77 1.01 -1.13", "B -0.93 2.15 -0.22", "B -0.94 0.08 -2.20", "B 0.86 -1.67 1.55", "N -0.03 -0.77 2.49", "N -0.02 -2.59 0.61", "N 2.03 1.19 -1.31", "B -2.76 0.14 -0.26", "B 0.93 2.13 1.61", "B 0.90 -1.73 -2.18", "B 0.91 1.99 -2.10", "N 0.01 2.91 -1.19", "N 0.01 1.04 -2.99", "B 2.76 0.20 1.59", "N 1.80 1.09 2.44", "B 2.76 -1.70 -0.31", "N -1.85 1.08 2.48", "N 1.80 -2.56 -1.20", "N -1.89 -2.64 -1.22", "B 0.89 0.18 3.35", "B 2.81 2.07 -0.28", "N 1.85 2.93 0.62", "B 2.80 0.16 -2.18", "N -1.88 2.96 0.64", "B -2.77 -1.69 1.55", "N 1.82 -0.75 -3.01", "B 0.90 -3.48 -0.30", "N -1.87 -0.76 -3.06", "B -2.74 1.99 1.53", "N -3.63 1.07 0.63", "B -2.75 -1.67 -2.12", "N 3.64 1.09 0.63", "B -0.93 -1.68 3.37", "N -3.63 -0.75 -1.19", "N 0.00 2.97 2.52", "N 3.64 -0.75 -1.21", "B -0.93 -3.48 1.53", "B 0.92 3.81 -0.28", "B -2.70 1.97 -2.08", "N 1.79 -2.54 2.42", "N -1.82 -2.57 2.44", "B 0.91 0.15 -3.91", "B -0.91 2.00 3.36", "N -0.01 -2.62 -3.07", "B -0.92 -3.50 -2.13", "B -0.92 3.83 1.56", "B -2.75 0.16 3.36", "N -0.01 1.08 4.24", "B -0.92 -1.67 -3.93", "B -0.90 3.79 -2.09", "N 3.62 -0.73 2.44", "N -3.64 -0.75 2.45", "B -0.90 1.96 -3.89", "B -2.76 -3.49 -0.29", "N 3.62 -2.56 0.61"]}, "warnings_in_any_run_including_those_set_aside": {"cutoff_below_recommended": "The cutoff of 420 eV is below the recommended 500 eV.", "lost_moment": "At image 6: An atom or the cell lost its initial magnetic moment.", "changed_spin": "The magnetic moment of an atom or the cell changed by 0.1 Bohr magnetons between two SCF runs.", "changed_orbitals": "An atom's p, d or f electrons moved to other orbitals or atoms between two SCF runs.", "neb_electronic_states": "The barrier may be based on energies from two different electronic states.", "neb_end_point": "The first end point is at least 0.047 eV higher than another geometry on the same side of the energy maximum, so the barrier from this end point is underestimated.", "barrier_in_doubt": "The path is highest at an end point, so it has no barrier, to the accuracy of force_tolerance."}, "run_times": ["a first look at one charge, with several r²SCAN relaxations side by side, in our DFT code (129 atoms): 326 s on 16 vCPUs (AMD EPYC).", "a stretch of the search, which is many r²SCAN relaxations and elastic bands, in our DFT code, 14 runs (129 to 433 atoms): 2,883 to 7,843 s each on 16 vCPUs (AMD EPYC).", "r²SCAN single point, in our DFT code, 2 runs (129 atoms): 11 to 15 s each on 16 vCPUs (AMD EPYC).", "r²SCAN single point, at the higher cutoff and on the finer mesh, in our DFT code, 5 runs (433 atoms): 105 to 149 s each on 16 vCPUs (AMD EPYC).", "relaxations in r²SCAN and then in HSE06, in our DFT code, 2 runs (129 atoms): 179 to 197 s each on 16 vCPUs (AMD EPYC).", "elastic bands in r²SCAN and then in HSE06, with their ends' relaxations, in our DFT code, 3 runs (129 atoms): 869 to 2,833 s each on 16 vCPUs (AMD EPYC).", "HSE06 single point, in our DFT code (129 atoms): 90 s on 16 vCPUs (AMD EPYC)."]}